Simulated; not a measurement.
{"formula": "Ni4Ge3Te", "space_group": "Pmm2", "property": "electric field gradients and quadrupole couplings", "method": {"name": "r²SCAN", "program": "our DFT code", "known_error": "In our tests on 74 crystals, 83 quadrupole couplings of various elements lay typically 10% from the measured ones, and within 25% four times in five, though small ones can be far off."}, "notes": ["The gradients are for atoms at rest. Vzz is the tensor's principal value of largest size. A coupling is the size of eQVzz/h, for the isotope's tabulated quadrupole moment Q (Stone, IAEA, INDC(NDS)-0833, 2021). A site's number counts its element's sites in the structure's order.", "Spin–orbit coupling is left out, which can move the gradients at and beside Te. In our tests it moved some heavy elements' by next to nothing, and Bi's in Bi₂Se₃ by over half."], "caution": "Some of these results are doubtful; see the notes after them.", "values": {"sites": {"Ni1": {"Vzz_1e21_V_per_m2": -2.42, "asymmetry": 0.13, "isotope": "61Ni", "quadrupole_coupling_size_MHz": 9.48, "highest_NQR_line_MHz": 4.75}, "Ni2": {"Vzz_1e21_V_per_m2": -2.91, "asymmetry": 0.16, "isotope": "61Ni", "quadrupole_coupling_size_MHz": 11.4, "highest_NQR_line_MHz": 5.72}, "Ge1": {"Vzz_1e21_V_per_m2": 6.01, "asymmetry": 0.23, "Vzz_axis": "along b", "isotope": "73Ge", "quadrupole_coupling_size_MHz": 28.5, "highest_NQR_line_MHz": 4.73}, "Ge2": {"Vzz_1e21_V_per_m2": 5.37, "asymmetry": 0.17, "Vzz_axis": "along b", "isotope": "73Ge", "quadrupole_coupling_size_MHz": 25.4, "highest_NQR_line_MHz": 4.23}, "Ge3": {"Vzz_1e21_V_per_m2": 5.74, "asymmetry": 0.14, "Vzz_axis": "along b", "isotope": "73Ge", "quadrupole_coupling_size_MHz": 27.2, "highest_NQR_line_MHz": 4.52}, "Te": {"Vzz_1e21_V_per_m2": -3.07, "asymmetry": 0.06}}}, "structure": {"cell": {"a": 3.712, "b": 4.965, "c": 6.409}, "sites": [["Ni", "2g", 0, 0.2419, 0], ["Ni", "2h", 0.5, 0.2493, 0.4805], ["Ge", "1a", 0, 0, 0.6457], ["Ge", "1b", 0, 0.5, 0.3238], ["Ge", "1c", 0.5, 0, 0.1627], ["Te", "1d", 0.5, 0.5, 0.8246]], "relaxed_in": "r²SCAN", "starting_structure": "a calculated one from the Open Quantum Materials Database"}, "ground_state": {"method": "r²SCAN", "program": "our DFT code", "energy_above_hull_meV_per_atom": 66, "magnetic_order": "none"}, "notes_on_the_results": {"notes": ["By Löwdin's projections, Ge1's p orbital along the axis of Vzz holds 0.91 electrons, and the two across it 0.99 each on average; Ge2's p orbital along the axis of Vzz holds 0.91 electrons, and the two across it 1.00 each on average; Ge3's p orbital along the axis of Vzz holds 0.91 electrons, and the two across it 0.98 each on average. These counts move charge from anions to cations, so they compare only between sites with like neighbours, and to about 0.03 electron. In our tests an imbalance of under 0.2 electron followed the gradient poorly.", "The gradient at Ni1 and Ni2 is less sure than the known error says. In our repeats of gradients over 0.3 × 10²¹ V/m² that passed our other checks, our DFT code's and VASP's sizes differed by over a quarter at 17 of 48 sites of Ni and 12 of 44 of Ir, against 4% of all others.", "At Ni1, Ni2 and Te, a coarser mesh of k-points may change the gradient by up to a quarter, or by 0.04 × 10²¹ V/m² where it is small.", "The remaining notes are on the crystal's structure and ground state.", "The crystal's relaxation began in space group Pm with 8 atoms in the primitive cell, and ended within 0.03 Å of the higher symmetry of space group Pmm2."]}, "run_times": {"this_property": ["Our DFT code, r²SCAN single point with electric field gradients, 2 runs (8 atoms): 45 s (1,512 k-points) and 81 s (3,240 k-points) on 16 vCPUs (AMD EPYC).", "Our DFT code, r²SCAN single point (8 atoms, 700 k-points): 19 s on 16 vCPUs (AMD EPYC).", "Together these used 39 vCPU-minutes."]}}